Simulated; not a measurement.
{"material": "amorphous Ta₅₆Si₂₉Hf₁₅ oxide", "family": "optical oxide films and glasses", "design": {"base": "Ta", "second": "Si", "second_percent": 29, "third": "Hf", "third_percent": 15, "fourth": null, "fourth_percent": 0}, "nominal_atomic_percent": {"Hf": 4.57, "O": 69.51, "Si": 8.84, "Ta": 17.07}, "method": "One cell of this glass, which learned potentials quenched from the melt and DFT then relaxed. One cell's values scatter about the glass's. Springs kept the hot anions from pairing. So fast a quench leaves more disorder than a real glass has, and the composition may really crystallise or unmix. VASP then calculated the cells in r²SCAN+rVV10 at one k-point, without spin. A cell counts as relaxed if no force is over 0.15 eV/Å. A learned potential proposes how the ions follow a strain or a field, and directions in which it slides are pinned. That can leave one cell's modulus a fifth too high. The moduli are Voigt's averages, an upper bound. Neighbours are counted within 1.32 times the cation's usual distance to its three nearest anions, and their means are over the cations. The mean bond length averages each kind of bond's median. The formation energy is from the elements' crystals and molecules, whose runs had their own cutoff and k-meshes, with no correction. The electrons' responses are plain r²SCAN's. The spectrum is of independent electrons on a finer mesh, with the empty bands raised by HSE06's shift. Tauc's line is fitted where α is 30,000 to 200,000 per cm, and no gap is given where it ends well below the cells' lowest transitions. The index is at 633 nm, from ε∞ in a finite field, with that spectrum's dispersion.", "check_against_measurements": {"summary": "Against measurements on dense films and bulk glasses of oxides and oxynitrides, this method's mean error, and its root-mean-square error in a change, were: density 1% low and 5% (45 cases); Young's modulus 18% low and 21% (29 cases); index 1% high and 3% (34 cases); dielectric constant κ 3% low and 37% (76 cases); Tauc gap 13% low and 23% (31 cases, and 1 with no value). Over amorphous materials of all sorts, they were 1% high and 2% for 50 bond lengths, and 1% high and 13% for 53 coordination numbers. No formation energy or thermal conductivity was compared.", "properties": {"density": {"bar": "met", "least_change_taken_as_resolved": "12%"}, "Young's modulus": {"bar": "missed, with an error in a change of 21% (23% among films), against a bar of 11% and 64% for predicting no change", "least_change_taken_as_resolved": "26%"}, "refractive index": {"bar": "missed, with an error in a change of 4.1% among films, against a bar of 3.5% and 19% for predicting no change", "least_change_taken_as_resolved": "7%"}, "dielectric constant κ": {"bar": "missed, with an error in a change of 37% (45% among films), against a bar of 15% and 90% for predicting no change", "least_change_taken_as_resolved": "57%"}, "Tauc gap": {"bar": "missed, with an error in a change of 23%, against a bar of 9% and 39% for predicting no change", "least_change_taken_as_resolved": "26%"}, "mean bond length": {"bar": "missed, with an error in a change of 2.7% among films, against a bar of 2% and 22% for predicting no change", "least_change_taken_as_resolved": "4%"}, "mean coordination number": {"bar": "missed, with an error in a change of 13% (15% among films), against a bar of 10% and 69% for predicting no change", "least_change_taken_as_resolved": "17%"}}}, "atoms_in_the_cell": {"Hf": 5, "O": 71, "Si": 8, "Ta": 18}, "density_g_per_cm3": 5.972, "youngs_modulus_gpa": 80.849, "mean_coordination": 5.194, "mean_bond_length_angstrom": 1.904, "formation_energy_ev_per_atom": -3.097, "bulk_modulus_gpa": 61.36, "shear_modulus_gpa": 31.572, "failures": [], "structure_from_the_learned_potential": {"cubic_cell_side_angstrom": 11.533, "positions_angstrom": {"Hf": [[1.715, 11.287, 7.918], [9.817, 10.126, 4.456], [3.485, 9.799, 10.69], [8.093, 6.796, 9.464], [10.463, 5.033, 8.385]], "O": [[10.061, 2.925, 4.438], [0.459, 9.647, 8.562], [5.588, 10.344, 2.981], [7.447, 3.705, 4.666], [10.283, 7.195, 9.263], [11.369, 0.477, 7.309], [4.481, 2.55, 0.377], [10.76, 9.378, 11.263], [3.0, 6.76, 2.926], [9.576, 10.184, 6.45], [8.54, 5.959, 7.701], [4.185, 5.92, 8.17], [3.184, 4.067, 10.193], [9.09, 4.947, 1.502], [0.359, 7.525, 1.452], [5.711, 10.448, 5.479], [1.831, 9.25, 2.405], [4.909, 3.092, 8.163], [5.52, 1.468, 9.908], [6.479, 7.936, 2.006], [1.843, 8.993, 11.465], [4.762, 8.382, 7.311], [6.233, 7.21, 9.114], [4.703, 3.253, 5.437], [8.4, 8.815, 9.549], [3.764, 8.169, 9.612], [2.512, 4.151, 6.955], [9.583, 10.816, 8.979], [11.23, 6.085, 6.909], [10.768, 8.437, 4.819], [10.636, 10.139, 2.576], [9.392, 3.812, 6.822], [5.109, 1.942, 3.189], [9.028, 4.94, 9.987], [0.085, 4.938, 0.825], [10.507, 0.562, 4.577], [7.945, 9.783, 4.035], [4.231, 8.443, 0.888], [9.252, 7.54, 1.882], [6.3, 4.413, 10.581], [2.575, 11.117, 9.656], [7.13, 0.702, 4.187], [0.776, 0.071, 0.827], [5.727, 10.01, 10.69], [9.208, 1.312, 2.356], [1.342, 2.676, 0.222], [6.407, 0.414, 1.217], [1.5, 6.962, 5.064], [0.159, 2.007, 2.511], [0.492, 4.927, 9.674], [6.267, 5.238, 6.505], [6.859, 11.27, 8.501], [7.735, 6.619, 11.515], [2.386, 6.082, 0.274], [4.118, 10.943, 0.853], [0.881, 2.38, 5.685], [6.433, 1.65, 6.516], [11.18, 5.642, 3.555], [2.345, 10.172, 6.39], [7.662, 9.33, 0.507], [3.712, 8.491, 4.759], [4.245, 11.382, 7.48], [8.921, 2.682, 11.238], [3.891, 5.941, 5.309], [2.215, 1.698, 7.888], [8.327, 0.183, 11.067], [7.079, 3.096, 1.281], [9.106, 6.205, 5.064], [9.11, 1.214, 7.017], [0.007, 3.273, 7.732], [2.666, 1.349, 2.074]], "Si": [[7.85, 7.784, 1.143], [4.72, 7.366, 8.625], [9.852, 11.369, 7.471], [1.219, 1.542, 1.375], [3.014, 7.035, 4.517], [1.532, 2.899, 7.096], [10.399, 1.713, 3.404], [6.642, 10.7, 4.177]], "Ta": [[6.202, 2.34, 4.733], [8.072, 4.345, 0.066], [8.0, 1.485, 0.944], [10.525, 9.074, 9.479], [5.758, 9.611, 1.246], [4.498, 1.186, 1.592], [4.342, 4.713, 6.659], [2.473, 7.661, 1.336], [4.134, 9.664, 6.171], [0.392, 9.799, 1.309], [1.514, 4.502, 11.117], [4.88, 3.301, 10.125], [5.519, 1.062, 8.019], [10.63, 6.122, 1.861], [8.084, 5.027, 6.033], [11.148, 6.698, 5.163], [7.496, 10.427, 10.051], [10.533, 2.258, 6.201]]}}, "structure_relaxed_by_dft": {"cubic_cell_side_angstrom": 11.528, "positions_angstrom": {"Hf": [[1.718, 11.284, 7.914], [9.806, 10.114, 4.467], [3.481, 9.8, 10.691], [8.085, 6.789, 9.458], [10.45, 5.031, 8.381]], "O": [[10.062, 2.928, 4.442], [0.462, 9.661, 8.57], [5.585, 10.376, 2.965], [7.461, 3.717, 4.647], [10.279, 7.169, 9.264], [11.361, 0.477, 7.317], [4.492, 2.561, 0.368], [10.75, 9.353, 11.275], [3.014, 6.747, 2.918], [9.561, 10.176, 6.464], [8.542, 5.965, 7.695], [4.196, 5.907, 8.185], [3.169, 4.064, 10.184], [9.065, 4.956, 1.536], [0.364, 7.53, 1.476], [5.701, 10.462, 5.473], [1.841, 9.247, 2.414], [4.905, 3.102, 8.141], [5.503, 1.479, 9.886], [6.487, 7.96, 2.017], [1.839, 8.98, 11.461], [4.724, 8.379, 7.306], [6.233, 7.237, 9.105], [4.709, 3.249, 5.431], [8.412, 8.798, 9.536], [3.759, 8.162, 9.624], [2.506, 4.149, 6.936], [9.575, 10.804, 8.995], [11.228, 6.074, 6.903], [10.777, 8.44, 4.819], [10.632, 10.156, 2.594], [9.368, 3.809, 6.829], [5.125, 1.945, 3.177], [9.023, 4.932, 9.984], [0.05, 4.946, 0.804], [10.489, 0.556, 4.602], [7.933, 9.76, 4.037], [4.234, 8.437, 0.882], [9.254, 7.555, 1.883], [6.32, 4.417, 10.551], [2.586, 11.124, 9.651], [7.149, 0.703, 4.181], [0.779, 0.063, 0.829], [5.723, 10.017, 10.682], [9.211, 1.314, 2.368], [1.328, 2.671, 0.237], [6.4, 0.414, 1.186], [1.519, 6.968, 5.062], [0.174, 1.982, 2.539], [0.491, 4.91, 9.655], [6.27, 5.225, 6.502], [6.847, 11.262, 8.497], [7.731, 6.619, 11.516], [2.367, 6.068, 0.279], [4.105, 10.938, 0.846], [0.876, 2.35, 5.689], [6.438, 1.649, 6.505], [11.205, 5.618, 3.558], [2.321, 10.167, 6.375], [7.66, 9.33, 0.48], [3.724, 8.489, 4.741], [4.216, 11.377, 7.468], [8.933, 2.688, 11.246], [3.902, 5.937, 5.311], [2.207, 1.704, 7.901], [8.329, 0.199, 11.047], [7.072, 3.096, 1.273], [9.121, 6.21, 5.046], [9.096, 1.213, 7.045], [11.526, 3.278, 7.717], [2.677, 1.351, 2.079]], "Si": [[7.85, 7.793, 1.145], [4.712, 7.37, 8.623], [9.845, 11.363, 7.488], [1.225, 1.53, 1.389], [3.031, 7.03, 4.509], [1.526, 2.897, 7.09], [10.399, 1.704, 3.421], [6.64, 10.699, 4.176]], "Ta": [[6.215, 2.349, 4.723], [8.065, 4.355, 0.077], [8.013, 1.489, 0.944], [10.528, 9.053, 9.482], [5.752, 9.624, 1.232], [4.508, 1.189, 1.583], [4.346, 4.701, 6.666], [2.474, 7.655, 1.335], [4.115, 9.667, 6.156], [0.388, 9.784, 1.323], [1.498, 4.491, 11.11], [4.875, 3.316, 10.108], [5.511, 1.057, 8.002], [10.621, 6.121, 1.874], [8.088, 5.037, 6.022], [11.164, 6.694, 5.158], [7.51, 10.417, 10.045], [10.516, 2.25, 6.21]]}}, "run_times": ["melt and quench on the learned potential PET-MAD-S 1.6 (with VASP's single points, to correct its pressure), 6 runs (98 to 102 atoms): 4,485 to 6,664 s each on 4 vCPUs (AMD EPYC, Intel Xeon).", "r²SCAN+rVV10 relaxation in VASP, 6 runs (98 to 102 atoms): 371 to 1,448 s each on 16 vCPUs (AMD EPYC, Intel Xeon).", "r²SCAN response to a field in VASP, 4 runs (98 to 102 atoms): 1,112 to 2,909 s each on 16 vCPUs (AMD EPYC, Intel Xeon).", "r²SCAN+rVV10 force constants in VASP, 4 runs (98 to 102 atoms): 463 to 722 s each on 16 vCPUs (AMD EPYC, Intel Xeon).", "r²SCAN+rVV10 elastic constants in VASP, 6 runs (98 to 102 atoms): 665 to 1,704 s each on 16 vCPUs (AMD EPYC, Intel Xeon).", "HSE06 levels in VASP, 4 runs (98 to 102 atoms): 172 to 331 s each on 16 vCPUs (AMD EPYC, Intel Xeon).", "r²SCAN optical spectrum in VASP, 4 runs (98 to 102 atoms): 542 to 812 s each on 16 vCPUs (AMD EPYC, Intel Xeon)."]}